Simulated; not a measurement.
{"formula": "C6H11NO", "space_group": "C2/c", "property": "band gap", "method": {"name": "HSE06, without phonons or spin–orbit coupling, but for the values that name the coupling", "program": "dft", "known_error": "In our tests on crystals of molecules or rare-gas atoms, HSE06's gap was 2 to 4.6 eV narrower than our G₀W₀'s and 3.8 narrower than one measured band gap, though 0.3 above one edge of absorption."}, "notes": ["Coordinates of k are in the reciprocal axes of the conventional cell."], "structure": {"cell": {"a": 18.391, "b": 7.46, "c": 9.505, "beta": 110.78}, "sites": [["C", "8f", 0.0407, 0.2422, 0.0957], ["C", "8f", 0.0731, 0.3212, 0.9818], ["C", "8f", 0.09, 0.0884, 0.1898], ["C", "8f", 0.1519, 0.413, 0.0516], ["C", "8f", 0.1576, 0.1539, 0.3227], ["C", "8f", 0.2159, 0.2871, 0.1473], ["H", "8f", 0.0182, 0.1924, 0.463], ["H", "8f", 0.0311, 0.4169, 0.9102], ["H", "8f", 0.0355, 0.3476, 0.1718], ["H", "8f", 0.0551, 0.0048, 0.2353], ["H", "8f", 0.0786, 0.2129, 0.9081], ["H", "8f", 0.111, 0.0047, 0.1175], ["H", "8f", 0.1475, 0.4726, 0.6205], ["H", "8f", 0.1698, 0.4676, 0.9619], ["H", "8f", 0.2136, 0.1614, 0.0863], ["H", "8f", 0.2272, 0.1531, 0.8328], ["H", "8f", 0.2419, 0.2063, 0.6118], ["O", "8f", 0.1612, 0.1222, 0.4539], ["N", "8f", 0.2128, 0.249, 0.2956]], "relaxed_in": "r²SCAN+rVV10", "starting_structure": "a measured one from the Crystallography Open Database"}, "values": {"band_gap_eV": 6.06, "gap_type": "indirect, but nearly direct", "valence_top_at": "Γ", "conduction_bottom_at": "zone-boundary point k = (1, 0, 0)", "least_direct_gap_eV": 6.08, "least_direct_gap_at": "zone-boundary point k = (1, 0, 0)", "band_gap_with_spin_orbit_eV": 6.06}, "ground_state": {"method": "r²SCAN+rVV10", "program": "dft", "energy_above_hull_meV_per_atom": 86, "band_gap_eV": 4.93, "magnetic_order": "none"}, "notes_on_the_results": {"notes": ["Spin–orbit coupling doesn't change the gap in r²SCAN on this structure, and so is taken not to change HSE06's.", "The remaining notes are on the crystal's structure and ground state.", "Its volume ends 8% smaller than in the measured structure from which it began. The calculation leaves out thermal and zero-point expansion."]}, "run_times": {"this_property": ["HSE06 single point with band energies (76 atoms, 10 k-points, bands at 1 k-point): 1.7 min on 16 vCPUs (AMD EPYC).", "r²SCAN single point, 2 runs (76 atoms): 7 s (16 k-points) and 13 s (60 k-points) on 16 vCPUs (AMD EPYC).", "r²SCAN single point with band energies, 2 runs (76 atoms, 16 k-points): 9 s (bands at 10 k-points) and 28 s (bands at 52 k-points) on 16 vCPUs (AMD EPYC).", "r²SCAN+SOC single point with band energies (76 atoms, 16 k-points, with a search for the band edges): 25 min on 16 vCPUs (AMD EPYC).", "Together these used 7.3 vCPU-hours.", "Of these, the runs added for a study of the band edges with spin–orbit coupling used 6.8 vCPU-hours."]}}